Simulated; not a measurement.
{"formula": "Sr2Au4Ga3Sb", "space_group": "P-4m2", "property": "relaxed structure and formation energy", "method": {"name": "r²SCAN", "program": "our DFT code", "known_error": "On alloys and other crystals with few anions or none in our tests, it missed measured formation enthalpies by 0.05 eV per atom and volumes by 1.5% on average. Its competing phases and elements may have used any of our builds. Put on one zero, their energies agreed within 0.13 meV per atom in nine of ten, but about one magnetic run in fifty ended in another state."}, "notes": ["A learned potential took the relaxation's first steps, and DFT finished it. No distortion of lower symmetry was looked for, except any that an order of spins or orbitals brings, so the crystal may be unstable against one.", "The values with spin–orbit coupling rest on a further run, with no atom moved. All the others leave it out. In our tests on six compounds, our DFT code and VASP differed by 0.01 eV per atom on average in the coupling's effect on the formation energy.", "The hull is built from a list of measured and predicted phases of these elements, in the same method. Most of those were relaxed by a learned potential and then loosely by DFT, which in a few left the potential's cell as it was.", "In our tests the cohesive energies of 22 transition metals missed by 0.4 eV per atom on average, and a compound carries its elements' errors in proportion.", "The states at the Fermi level are averaged over about 0.1 eV.", "A label such as Au1 counts that element's sites, in the structure's order.", "Our list of phases has no other structure of this formula, so none was compared."], "structure": {"cell": {"a": 4.578, "c": 10.741}, "sites": [["Sr", "2g", 0, 0.5, 0.2418], ["Au", "1a", 0, 0, 0], ["Au", "1b", 0.5, 0.5, 0], ["Au", "2g", 0, 0.5, 0.6478], ["Ga", "1c", 0.5, 0.5, 0.5], ["Ga", "2g", 0, 0.5, 0.8833], ["Sb", "1d", 0, 0, 0.5]], "relaxed_in": "r²SCAN", "before_relaxation": {"source": "a calculated one from the Alexandria database", "space_group": "P-4m2", "cell": {"a": 4.626, "c": 10.874}, "sites": [["Sr", "2g", 0, 0.5, 0.2406], ["Au", "1a", 0, 0, 0], ["Au", "1b", 0.5, 0.5, 0], ["Au", "2g", 0, 0.5, 0.648], ["Ga", "1c", 0.5, 0.5, 0.5], ["Ga", "2g", 0, 0.5, 0.8827], ["Sb", "1d", 0, 0, 0.5]]}}, "values": {"formation_energy_eV_per_atom": -0.613, "energy_above_hull_meV_per_atom": 63, "cohesive_energy_eV_per_atom": 3.45, "band_gap_eV": 0.0, "states_at_fermi_level_per_eV_per_atom": 0.43, "unenhanced_sommerfeld_coefficient_mJ_per_K2_per_mol_of_atoms": 1.01, "density_g_per_cm3": 9.54, "volume_Å3_per_atom": 22.51, "magnetic_order": "none", "formation_energy_with_spin_orbit_eV_per_atom": -0.626, "band_gap_with_spin_orbit_eV": 0.0, "states_at_fermi_level_with_spin_orbit_per_eV_per_atom": 0.43, "dimensions_of_bonding": 3, "is_polar": false, "nearest_neighbours_Å": {"Au–Ga": 2.53, "Au–Sb": 2.79, "Sr–Au": 3.45}, "neighbours": {"Sr": "8 Au (4 at 3.45 and 4 at 3.46 Å), 6 Ga (4 at 3.50 and 2 at 3.60 Å) and 2 Sb at 3.60 Å", "Au1 and Au2": "4 Ga at 2.61 Å, 4 Au at 3.24 Å and 4 Sr at 3.46 Å", "Au3": "3 Ga (1 at 2.53 and 2 at 2.79 Å), 2 Sb at 2.79 Å and 4 Sr at 3.45 Å", "Ga1": "4 Au at 2.79 Å, 4 Sb at 3.24 Å and 4 Sr at 3.60 Å [distorted cuboctahedron]", "Ga2": "5 Au (1 at 2.53 and 4 at 2.61 Å) and 4 Sr at 3.50 Å", "Sb": "4 Au at 2.79 Å, 4 Ga at 3.24 Å and 4 Sr at 3.60 Å [distorted cuboctahedron]"}, "lowest_mixture_of_other_formulas": [{"formula": "SrAu3Ga3", "space_group": "Pmmn", "share_of_atoms": 0.7, "formation_energy_eV_per_atom": -0.53, "structure_is_by_analogy": true}, {"formula": "SrAuSb", "space_group": "P6_3/mmc", "share_of_atoms": 0.3, "formation_energy_eV_per_atom": -1.019}], "energy_above_that_mixture_meV_per_atom": 63}, "notes_on_the_results": {"notes": ["The formation energy is relative to fcc Sr (ferromagnetic in r²SCAN, unlike the real metal; the moments lower that metal by about 8 meV per Sr atom), fcc Au, α-Ga and rhombohedral Sb.", "No lower state came from starting with parallel spins."]}, "run_times": {"relaxation_and_ground_state": ["The learned potential PET-MAD, first guess at the structure, which DFT may not use (10 atoms): 12 s on 4 vCPUs (AMD EPYC).", "Our DFT code, r²SCAN single point, 5 runs (10 atoms): from 25 s (144 k-points, light settings) to 53 s (384 k-points) on 4 vCPUs (Intel Xeon), summing to 3.4 min.", "Our DFT code, r²SCAN relaxation, 2 runs (10 atoms): 15 s (192 k-points, 6 steps) and 28 s (384 k-points, 5 steps) on 16 vCPUs (Intel Xeon).", "Our DFT code, r²SCAN single point with band energies (10 atoms, 196 k-points, bands at 121 k-points): 11 s on 16 vCPUs (AMD EPYC).", "Our DFT code, r²SCAN single point with density of states (10 atoms, 147 k-points, 1,176-point k-mesh for the density of states): 25 s on 16 vCPUs (Intel Xeon).", "Our DFT code, r²SCAN+SOC single point with density of states (10 atoms, 147 k-points, 1,176-point k-mesh for the density of states): 63 s on 16 vCPUs (Intel Xeon).", "Together these used 52 vCPU-minutes."]}}